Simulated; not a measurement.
{"series": "H on As's site in GaAs, at each charge, as a scatterer of heat", "what_changes": "the charge", "about": "These values are gathered from the members' own records, and the series may have further members that aren't given here. A pair of members is compared in the methods that have both. The methods disagree on it if two put it in opposite orders, each by more than any stated margin, and it's otherwise too close to tell if one is within that margin. Signs are counted likewise. A percentage is null where the mean size is within the margin. Agreement between methods doesn't show that they're right.", "quantities": [{"quantity": "the thermal resistivity that 1e20 defects per cm³ add at 300 K, in m K/kW", "methods_and_checks": ["Each value is from VASP's force constants in that method, our T-matrix for one defect, and phono3py's Boltzmann equation, with our own sum over the three lowest branches. HSE06 and PBEsol take part of their force constants from r²SCAN, so the three aren't independent. Scattering by free carriers is left out, and for dopants that give them the measured added resistivity is typically four times r²SCAN's. For other impurities r²SCAN's is typically off by a factor of 1.6, either way. Both missed our pass mark of 1.5. Defects nearly always lower the conductivity, so the tally of signs says little here."], "members": [{"member": "a charge of +2", "note": "It's rough in every method, for a reason that its own record gives. In r²SCAN the guest has moved 0.7 Å off the site of the As that it replaces, so it isn't a plain substitution.", "r²SCAN": 44.0, "HSE06": 41.3, "PBEsol": 57.8}, {"member": "a charge of 0", "note": "It's rough in every method, for a reason that its own record gives. In r²SCAN the guest has moved 1.0 Å off the site of the As that it replaces, so it isn't a plain substitution, and is more like an interstitial beside a vacancy.", "r²SCAN": 51.4, "HSE06": 47.4, "PBEsol": 39.1}, {"member": "a charge of −2", "note": "It's rough in r²SCAN and HSE06, for a reason that its own record gives. In r²SCAN the guest has moved 1.2 Å off the site of the As that it replaces, so it isn't a plain substitution, and is more like an interstitial beside a vacancy.", "r²SCAN": 63.8, "HSE06": 72.9}], "agreement": {"all methods": {"on_each_member's_sign": {"agree": 3, "disagree": 0}, "on_each_pair's_order": {"agree": 2, "disagree": 1}}, "HSE06 against r²SCAN": {"on_each_member's_sign": {"agree": 3, "disagree": 0}, "on_each_pair's_order": {"agree": 3, "disagree": 0}, "mean_difference": 0.8, "mean_absolute_difference_as_percent_of_the_mean_size": 9.9, "mean_absolute_difference_in_changes_between_members_as_percent_of_their_mean_size": 66.2}, "PBEsol against r²SCAN": {"on_each_member's_sign": {"agree": 2, "disagree": 0}, "on_each_pair's_order": {"agree": 0, "disagree": 1}, "mean_difference": 0.75, "mean_absolute_difference_as_percent_of_the_mean_size": 27.4, "mean_absolute_difference_in_changes_between_members_as_percent_of_their_mean_size": 352.7}}}, {"quantity": "the fall in the conductivity, as a mean over directions, at 300 K with 1e20 defects per cm³, in per cent", "methods_and_checks": ["Each value is from VASP's force constants in that method, our T-matrix for one defect, and phono3py's Boltzmann equation, with our own sum over the three lowest branches. HSE06 and PBEsol take part of their force constants from r²SCAN, so the three aren't independent. Scattering by free carriers is left out, and for dopants that give them the measured added resistivity is typically four times r²SCAN's. For other impurities r²SCAN's is typically off by a factor of 1.6, either way. Both missed our pass mark of 1.5. Defects nearly always lower the conductivity, so the tally of signs says little here."], "members": [{"member": "a charge of +2", "note": "It's rough in every method, for a reason that its own record gives. In r²SCAN the guest has moved 0.7 Å off the site of the As that it replaces, so it isn't a plain substitution.", "r²SCAN": 65.5, "HSE06": 66.0, "PBEsol": 68.1}, {"member": "a charge of 0", "note": "It's rough in every method, for a reason that its own record gives. In r²SCAN the guest has moved 1.0 Å off the site of the As that it replaces, so it isn't a plain substitution, and is more like an interstitial beside a vacancy.", "r²SCAN": 68.9, "HSE06": 69.0, "PBEsol": 59.1}, {"member": "a charge of −2", "note": "It's rough in r²SCAN and HSE06, for a reason that its own record gives. In r²SCAN the guest has moved 1.2 Å off the site of the As that it replaces, so it isn't a plain substitution, and is more like an interstitial beside a vacancy.", "r²SCAN": 73.4, "HSE06": 77.4}], "agreement": {"margin": 1.0, "all methods": {"on_each_member's_sign": {"agree": 3, "disagree": 0}, "on_each_pair's_order": {"agree": 2, "disagree": 1}}, "HSE06 against r²SCAN": {"on_each_member's_sign": {"agree": 3, "disagree": 0}, "on_each_pair's_order": {"agree": 3, "disagree": 0}, "mean_difference": 1.53, "mean_absolute_difference_as_percent_of_the_mean_size": 2.2, "mean_absolute_difference_in_changes_between_members_as_percent_of_their_mean_size": 49.4}, "PBEsol against r²SCAN": {"on_each_member's_sign": {"agree": 2, "disagree": 0}, "on_each_pair's_order": {"agree": 0, "disagree": 1}, "mean_difference": -3.6, "mean_absolute_difference_as_percent_of_the_mean_size": 9.2, "mean_absolute_difference_in_changes_between_members_as_percent_of_their_mean_size": 364.7}}}, {"quantity": "the guest's mean stiffness against being moved alone, as a change in per cent from that of the atom that it replaces", "methods_and_checks": ["Each value is from VASP's force constants in that method, our T-matrix for one defect, and phono3py's Boltzmann equation, with our own sum over the three lowest branches. HSE06 and PBEsol take part of their force constants from r²SCAN, so the three aren't independent. Scattering by free carriers is left out, and for dopants that give them the measured added resistivity is typically four times r²SCAN's. For other impurities r²SCAN's is typically off by a factor of 1.6, either way. Both missed our pass mark of 1.5."], "members": [{"member": "a charge of +2", "note": "It's rough in every method, for a reason that its own record gives. In r²SCAN the guest has moved 0.7 Å off the site of the As that it replaces, so it isn't a plain substitution.", "r²SCAN": -65.0, "HSE06": -66.0, "PBEsol": -68.0}, {"member": "a charge of 0", "note": "It's rough in every method, for a reason that its own record gives. In r²SCAN the guest has moved 1.0 Å off the site of the As that it replaces, so it isn't a plain substitution, and is more like an interstitial beside a vacancy.", "r²SCAN": -60.0, "HSE06": -61.0, "PBEsol": -83.0}, {"member": "a charge of −2", "note": "It's rough in r²SCAN and HSE06, for a reason that its own record gives. In r²SCAN the guest has moved 1.2 Å off the site of the As that it replaces, so it isn't a plain substitution, and is more like an interstitial beside a vacancy.", "r²SCAN": -61.0, "HSE06": -62.0}], "agreement": {"margin": 2.0, "all methods": {"on_each_member's_sign": {"agree": 3, "disagree": 0}, "on_each_pair's_order": {"agree": 1, "disagree": 1, "too_close_to_tell": 1}}, "HSE06 against r²SCAN": {"on_each_member's_sign": {"agree": 3, "disagree": 0}, "on_each_pair's_order": {"agree": 2, "disagree": 0, "too_close_to_tell": 1}, "mean_difference": -1.0, "mean_absolute_difference_as_percent_of_the_mean_size": 1.6, "mean_absolute_difference_in_changes_between_members_as_percent_of_their_mean_size": 0.0}, "PBEsol against r²SCAN": {"on_each_member's_sign": {"agree": 2, "disagree": 0}, "on_each_pair's_order": {"agree": 0, "disagree": 1}, "mean_difference": -13.0, "mean_absolute_difference_as_percent_of_the_mean_size": 20.8, "mean_absolute_difference_in_changes_between_members_as_percent_of_their_mean_size": 400.0}}}]}